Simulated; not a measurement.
{"material": "amorphous Ta₀.₆Hf₀.₄O₂.₃ on monolayer WS₂", "family": "amorphous insulators on monolayer channels", "design": {"channel": "WS2", "host": "Ta", "guest": "Hf", "share": 0.4, "nitrogen": 0}, "what": "one periodic stack of amorphous Ta₀.₆Hf₀.₄O₂.₃ and monolayer WS₂, with two interfaces", "formula": "Hf13Ta20W12H8O80S24", "method": "A stack is periodic, with one perfect trigonal prismatic sheet of 12 formula units between the two faces of a film of the insulator. The film was melted and quenched alone by the learned potential PET-MAD, with every mass set to 25 u, and four hydrogens on each face, which extra anions balance (two H₂O in an oxide). Restraints kept it within 21 Å, the anions apart, and each hydrogen on an anion near its face. That potential, with D3's dispersion, laid the sheet on the film and set the stack's height. Then r²SCAN+rVV10 relaxed its atoms for up to about eight steps at Γ, and r²SCAN at one other k-point lined up the sheet and the film's middle by the potentials at their atoms. The insulator's edges are medians over 6 cells of the glass alone, which PET-MAD quenched and r²SCAN relaxed. They are from PBE0 with 1/ε∞ of exact exchange, in one snapshot of PET-MAD's zero-point and 300 K vibrations. The sheet is cut from the 2H crystal, as r²SCAN+rVV10 relaxes that. Its edges are the free sheet's in HSE06, each moved as spin–orbit coupling moves r²SCAN's. The code is our DFT code, but for the crystal, the spin–orbit shifts and the glass's ε∞, which are VASP's.", "check_against_measurements": {"summary": "This method failed its check, against 20 barriers for holes by photoemission on MoS₂ and WS₂ of one or more layers. A change of insulator was 1.31 eV off (root mean square), where 0.5 was allowed and predicting no change gives 1.28. The values were 1.0 eV off, and the worst, one each of TiO₂ and ZnO, 2.5 eV. Three changes of channel on silica were 0.95 eV off, against 0.57. Six conduction edges by internal photoemission were from 0.4 eV too low to 1.4 eV too high. These figures are from before hydrogen was tethered to the anions in the melt. The channel's gap, which the barrier for electrons subtracts, is unchecked, as are the density, the permittivity and the bonds.", "properties": {}}, "caveats": ["The barriers rest on the dipoles of the film's faces, which the potential and the assumed amount of hydrogen set, and the standard errors leave that out. The potential feels no long-range field, and nothing keeps a film unpolarised. So a stack's barriers are for the film's middle, between faces whose own can differ by 2 eV. An insulator that is grown on a sheet may meet it quite differently, and its screening of the sheet's gap isn't included.", "A stack has a gap if r²SCAN gives it over 0.3 eV at its one k-point. The others are averaged in, and the mean is unsound if they are the majority.", "By our own rule, a cell is partly crystallised if its cations' strongest Bragg peak is over half a perfect crystal's. Glassy ones have 0.15 to 0.4 of it, and some lie between.", "The hybrid's gaps of these glasses can miss those of real films by about 2 eV either way. Silica's is 9.9 eV against a measured 8.9 (Afanas'ev and Stesmans, 2000).", "The quick quench leaves defects in some films, such as molecules of water, or silicon with under four anions."], "this_stack": {"electron_barrier_ev": 1.116, "hole_barrier_ev": 2.423, "r2scan_gap_at_one_k_point_ev": 2.442}, "mean_of_all_stacks": {"electron_barrier_ev": 1.111, "hole_barrier_ev": 2.431, "percent_with_a_gap": 100.0}, "partly_crystallised": false, "strongest_bragg_peak_of_the_cations": 0.23, "closest_pair_across_without_hydrogen": {"atoms": "S–O", "angstrom": 2.88}, "hydrogens_on_no_anion": 0, "oxygens_with_two_or_more_hydrogens": 1, "quench_ps": 13.8, "structure_from_learned_potential": {"lattice_angstrom": [[10.97, 0.0, 0.0], [-5.485, 9.5, 0.0], [0.0, 0.0, 24.939]], "sites_fractional": [["W", 0.1681, 0.6731, 0.0668], ["S", 0.833, 0.3387, 0.0034], ["S", 0.8347, 0.3399, 0.1288], ["W", 0.3344, 0.0065, 0.0679], ["S", 0.0018, 0.6739, 0.0043], ["S", 0.0001, 0.6712, 0.1291], ["W", 0.167, 0.1731, 0.0672], ["S", 0.8365, 0.8411, 0.0049], ["S", 0.8333, 0.8389, 0.1296], ["W", 0.3337, 0.506, 0.0665], ["S", 0.0008, 0.172, 0.004], ["S", 0.0003, 0.1736, 0.1296], ["W", 0.5008, 0.8396, 0.0668], ["S", 0.1676, 0.5066, 0.0038], ["S", 0.1671, 0.506, 0.1292], ["W", 0.5003, 0.34, 0.0668], ["S", 0.168, 0.0062, 0.005], ["S", 0.1677, 0.0068, 0.1301], ["W", 0.6678, 0.6735, 0.0663], ["S", 0.3336, 0.3389, 0.0041], ["S", 0.3346, 0.3406, 0.1295], ["W", 0.8345, 0.0066, 0.067], ["S", 0.5009, 0.6734, 0.0038], ["S", 0.5012, 0.673, 0.1291], ["W", 0.6674, 0.1736, 0.0669], ["S", 0.3348, 0.8412, 0.0045], ["S", 0.3352, 0.8398, 0.1297], ["W", 0.8345, 0.5057, 0.0662], ["S", 0.4989, 0.1723, 0.0054], ["S", 0.502, 0.1755, 0.1298], ["W", 0.0013, 0.8396, 0.0673], ["S", 0.6676, 0.506, 0.0037], ["S", 0.668, 0.5077, 0.1284], ["W", 0.0006, 0.3392, 0.0662], ["S", 0.6673, 0.0066, 0.0043], ["S", 0.6672, 0.0069, 0.1293], ["O", 0.5971, 0.1127, 0.3395], ["Ta", 0.7499, 0.7373, 0.4554], ["Ta", 0.7142, 0.85, 0.3238], ["Ta", 0.2601, 0.5694, 0.6958], ["Ta", 0.965, 0.455, 0.6355], ["Ta", 0.2798, 0.7815, 0.425], ["O", 0.2019, 0.0484, 0.3062], ["O", 0.1753, 0.0364, 0.4963], ["O", 0.3667, 0.7087, 0.7472], ["Ta", 0.9269, 0.5392, 0.3851], ["O", 0.8204, 0.9192, 0.4845], ["O", 0.7998, 0.1216, 0.8534], ["O", 0.1705, 0.5132, 0.622], ["Hf", 0.251, 0.2745, 0.6962], ["O", 0.6681, 0.0102, 0.7595], ["O", 0.0532, 0.8706, 0.8212], ["O", 0.0111, 0.8166, 0.2413], ["O", 0.1911, 0.0009, 0.6112], ["O", 0.6747, 0.672, 0.2947], ["Ta", 0.1475, 0.8598, 0.2965], ["Ta", 0.5624, 0.3675, 0.7695], ["O", 0.1403, 0.2758, 0.3245], ["Hf", 0.6466, 0.2573, 0.2814], ["O", 0.3373, 0.2397, 0.5507], ["O", 0.8506, 0.4078, 0.4555], ["O", 0.2949, 0.9804, 0.7575], ["O", 0.0081, 0.6983, 0.3373], ["Ta", 0.6227, 0.1169, 0.8412], ["O", 0.6467, 0.4386, 0.7048], ["O", 0.4475, 0.0646, 0.5811], ["Hf", 0.1696, 0.9312, 0.6838], ["Hf", 0.9478, 0.2949, 0.4829], ["O", 0.0832, 0.6788, 0.4346], ["O", 0.6518, 0.3003, 0.5548], ["O", 0.7458, 0.5647, 0.4124], ["O", 0.8248, 0.2939, 0.6717], ["O", 0.565, 0.9203, 0.5602], ["Hf", 0.482, 0.9421, 0.2983], ["Ta", 0.7521, 0.1018, 0.6877], ["O", 0.1612, 0.4323, 0.4859], ["O", 0.0577, 0.1181, 0.8208], ["O", 0.2999, 0.8616, 0.3571], ["O", 0.4886, 0.4035, 0.4747], ["Ta", 0.8709, 0.05, 0.7993], ["O", 0.54, 0.0858, 0.2394], ["O", 0.9139, 0.1253, 0.7285], ["O", 0.5641, 0.6712, 0.4552], ["O", 0.3107, 0.1122, 0.8628], ["O", 0.3986, 0.2216, 0.6651], ["O", 0.6716, 0.6859, 0.6653], ["O", 0.0059, 0.4353, 0.3608], ["Hf", 0.6857, 0.4282, 0.4887], ["O", 0.3657, 0.287, 0.7678], ["Hf", 0.4393, 0.9132, 0.7455], ["O", 0.7143, 0.7072, 0.8961], ["O", 0.8674, 0.5501, 0.6263], ["O", 0.9735, 0.8032, 0.6721], ["O", 0.2492, 0.2807, 0.429], ["O", 0.7377, 0.4179, 0.2288], ["O", 0.3329, 0.1194, 0.3964], ["O", 0.9688, 0.3767, 0.566], ["O", 0.4316, 0.7172, 0.6383], ["Ta", 0.3416, 0.1925, 0.4638], ["O", 0.9288, 0.1988, 0.4129], ["Ta", 0.1901, 0.0489, 0.8043], ["Hf", 0.8432, 0.7004, 0.8264], ["O", 0.7905, 0.0375, 0.6259], ["Ta", 0.3965, 0.8637, 0.607], ["O", 0.5659, 0.4604, 0.5988], ["Ta", 0.4783, 0.2603, 0.5973], ["O", 0.7812, 0.6305, 0.5088], ["O", 0.9266, 0.9367, 0.5782], ["O", 0.1858, 0.3985, 0.7315], ["Ta", 0.7641, 0.9522, 0.5533], ["O", 0.4664, 0.9443, 0.8275], ["O", 0.4934, 0.3161, 0.3058], ["Hf", 0.624, 0.5087, 0.341], ["O", 0.0397, 0.1915, 0.5293], ["Ta", 0.1098, 0.0725, 0.5633], ["O", 0.7634, 0.4303, 0.3388], ["O", 0.8983, 0.6052, 0.8783], ["O", 0.653, 0.7552, 0.5647], ["O", 0.3835, 0.5245, 0.5477], ["O", 0.5527, 0.0167, 0.6759], ["Ta", 0.8041, 0.6343, 0.6817], ["Hf", 0.5647, 0.0823, 0.5145], ["O", 0.2565, 0.765, 0.5641], ["O", 0.8628, 0.043, 0.3166], ["Hf", 0.303, 0.242, 0.3458], ["O", 0.6177, 0.2322, 0.7843], ["Ta", 0.5194, 0.6075, 0.6081], ["O", 0.1547, 0.2312, 0.6207], ["O", 0.7986, 0.8606, 0.8069], ["O", 0.8014, 0.8163, 0.3838], ["O", 0.859, 0.272, 0.2788], ["O", 0.8586, 0.6452, 0.7532], ["O", 0.7655, 0.1203, 0.5125], ["O", 0.6375, 0.513, 0.8166], ["O", 0.0726, 0.5536, 0.6983], ["O", 0.2902, 0.8396, 0.6746], ["Hf", 0.1785, 0.3889, 0.5656], ["O", 0.557, 0.8375, 0.3521], ["Ta", 0.9609, 0.2345, 0.34], ["O", 0.3753, 0.4795, 0.6641], ["O", 0.5316, 0.2083, 0.4657], ["O", 0.4397, 0.4639, 0.373], ["O", 0.5751, 0.1825, 0.8969], ["O", 0.6186, 0.8867, 0.2565], ["O", 0.2837, 0.8494, 0.2581], ["O", 0.3245, 0.6434, 0.4183], ["O", 0.4101, 0.9248, 0.4699], ["Hf", 0.3661, 0.4969, 0.4503], ["O", 0.1385, 0.0732, 0.7259], ["H", 0.0345, 0.8708, 0.2086], ["H", 0.8013, 0.5174, 0.2276], ["H", 0.9115, 0.3633, 0.2619], ["H", 0.6605, 0.9391, 0.2241], ["H", 0.6853, 0.6281, 0.9204], ["H", 0.4003, 0.1396, 0.8812], ["H", 0.6317, 0.713, 0.8875], ["H", 0.9683, 0.6211, 0.9045]]}, "structure_after_r2scan": {"lattice_angstrom": [[10.97, 0.0, 0.0], [-5.485, 9.5, 0.0], [0.0, 0.0, 24.939]], "sites_fractional": [["W", 0.1904, 0.7291, 0.0697], ["S", 0.8548, 0.3943, 0.0075], ["S", 0.8558, 0.3957, 0.1336], ["W", 0.3563, 0.0624, 0.0709], ["S", 0.0228, 0.7293, 0.0073], ["S", 0.0241, 0.7273, 0.1324], ["W", 0.1889, 0.2287, 0.0711], ["S", 0.8569, 0.8969, 0.008], ["S", 0.8558, 0.8957, 0.1339], ["W", 0.3553, 0.5617, 0.0703], ["S", 0.0226, 0.2285, 0.0078], ["S", 0.0224, 0.2294, 0.134], ["W", 0.5225, 0.8958, 0.0702], ["S", 0.1887, 0.5611, 0.0071], ["S", 0.1892, 0.5627, 0.1332], ["W", 0.5215, 0.3955, 0.0712], ["S", 0.1893, 0.0623, 0.008], ["S", 0.1893, 0.0617, 0.134], ["W", 0.6895, 0.7297, 0.0706], ["S", 0.355, 0.3945, 0.0078], ["S", 0.3552, 0.396, 0.134], ["W", 0.8563, 0.0627, 0.0709], ["S", 0.5225, 0.7288, 0.0074], ["S", 0.5218, 0.7284, 0.133], ["W", 0.6882, 0.229, 0.0709], ["S", 0.3569, 0.8972, 0.007], ["S", 0.3558, 0.8946, 0.133], ["W", 0.8561, 0.5618, 0.0702], ["S", 0.5216, 0.23, 0.0084], ["S", 0.5219, 0.2297, 0.1341], ["W", 0.0227, 0.8954, 0.0707], ["S", 0.6883, 0.5616, 0.0081], ["S", 0.69, 0.5634, 0.1333], ["W", 0.0222, 0.3953, 0.0705], ["S", 0.6902, 0.0631, 0.0079], ["S", 0.6888, 0.0616, 0.1334], ["O", 0.5716, 0.0839, 0.3353], ["Ta", 0.7203, 0.7058, 0.452], ["Ta", 0.6883, 0.831, 0.3198], ["Ta", 0.2624, 0.5559, 0.6992], ["Ta", 0.9769, 0.4497, 0.6322], ["Ta", 0.2667, 0.7567, 0.419], ["O", 0.1745, 0.0207, 0.3045], ["O", 0.1662, 0.0206, 0.4914], ["O", 0.3664, 0.6996, 0.7493], ["Ta", 0.911, 0.5129, 0.3843], ["O", 0.8037, 0.886, 0.4841], ["O", 0.7999, 0.101, 0.854], ["O", 0.1722, 0.4748, 0.6268], ["Hf", 0.2497, 0.263, 0.6974], ["O", 0.6759, 0.0125, 0.7589], ["O", 0.056, 0.8596, 0.8216], ["O", 0.9691, 0.79, 0.2448], ["O", 0.1813, 0.9674, 0.6036], ["O", 0.6616, 0.6616, 0.2893], ["Ta", 0.1184, 0.8323, 0.2944], ["Ta", 0.5681, 0.3629, 0.7716], ["O", 0.1263, 0.2558, 0.3182], ["Hf", 0.6307, 0.2308, 0.2806], ["O", 0.339, 0.2188, 0.5466], ["O", 0.8438, 0.389, 0.4541], ["O", 0.3036, 0.9757, 0.7572], ["O", 0.9817, 0.6692, 0.3354], ["Ta", 0.6235, 0.1, 0.8456], ["O", 0.6565, 0.4209, 0.7069], ["O", 0.4439, 0.0381, 0.5787], ["Hf", 0.189, 0.9377, 0.6809], ["Hf", 0.9464, 0.2755, 0.4817], ["O", 0.073, 0.6569, 0.4321], ["O", 0.6393, 0.2781, 0.5495], ["O", 0.7319, 0.5504, 0.4067], ["O", 0.8391, 0.2892, 0.6688], ["O", 0.5569, 0.8931, 0.5561], ["Hf", 0.4537, 0.9167, 0.2918], ["Ta", 0.7594, 0.0957, 0.6854], ["O", 0.1688, 0.4139, 0.4817], ["O", 0.0602, 0.1078, 0.8195], ["O", 0.2738, 0.84, 0.3528], ["O", 0.471, 0.3792, 0.4661], ["Ta", 0.8726, 0.0383, 0.7971], ["O", 0.5195, 0.0682, 0.2355], ["O", 0.9176, 0.1091, 0.725], ["O", 0.5348, 0.6467, 0.4561], ["O", 0.3133, 0.1007, 0.8623], ["O", 0.3759, 0.177, 0.6623], ["O", 0.685, 0.6696, 0.671], ["O", 0.9946, 0.4177, 0.3556], ["Hf", 0.6686, 0.3993, 0.4818], ["O", 0.371, 0.2765, 0.7651], ["Hf", 0.4456, 0.9056, 0.7455], ["O", 0.7276, 0.7233, 0.8959], ["O", 0.8772, 0.5449, 0.626], ["O", 0.9902, 0.7968, 0.6791], ["O", 0.2354, 0.254, 0.4187], ["O", 0.7071, 0.4385, 0.2488], ["O", 0.33, 0.1007, 0.39], ["O", 0.9814, 0.3771, 0.5611], ["O", 0.4326, 0.7, 0.6426], ["Ta", 0.3314, 0.1713, 0.4573], ["O", 0.9282, 0.1879, 0.4097], ["Ta", 0.1911, 0.0367, 0.804], ["Hf", 0.8447, 0.6909, 0.8269], ["O", 0.7908, 0.029, 0.6225], ["Ta", 0.3947, 0.8395, 0.6065], ["O", 0.5599, 0.4315, 0.6063], ["Ta", 0.4728, 0.2359, 0.5958], ["O", 0.7458, 0.595, 0.5058], ["O", 0.9253, 0.9224, 0.5765], ["O", 0.1803, 0.3825, 0.7339], ["Ta", 0.7592, 0.9305, 0.5529], ["O", 0.4705, 0.9292, 0.8266], ["O", 0.476, 0.2847, 0.3005], ["Hf", 0.6212, 0.4858, 0.3271], ["O", 0.0374, 0.1761, 0.5268], ["Ta", 0.1093, 0.0552, 0.5609], ["O", 0.7385, 0.3853, 0.3462], ["O", 0.8943, 0.5997, 0.8822], ["O", 0.6544, 0.7394, 0.5727], ["O", 0.3879, 0.5048, 0.56], ["O", 0.5599, 0.0062, 0.6748], ["Ta", 0.8223, 0.6241, 0.6855], ["Hf", 0.5543, 0.0537, 0.5109], ["O", 0.2487, 0.7265, 0.5681], ["O", 0.8395, 0.0265, 0.3141], ["Hf", 0.2888, 0.2158, 0.3392], ["O", 0.6221, 0.2331, 0.7958], ["Ta", 0.5237, 0.587, 0.6159], ["O", 0.163, 0.2156, 0.6178], ["O", 0.8041, 0.8497, 0.8014], ["O", 0.7656, 0.7984, 0.3823], ["O", 0.8451, 0.2594, 0.2744], ["O", 0.8697, 0.6218, 0.7574], ["O", 0.7606, 0.1019, 0.5104], ["O", 0.6363, 0.5156, 0.8156], ["O", 0.0835, 0.5557, 0.6947], ["O", 0.3003, 0.8367, 0.674], ["Hf", 0.1825, 0.3736, 0.5626], ["O", 0.5228, 0.8092, 0.345], ["Ta", 0.9497, 0.2175, 0.336], ["O", 0.3894, 0.4702, 0.6752], ["O", 0.517, 0.1799, 0.4626], ["O", 0.4342, 0.4457, 0.3613], ["O", 0.5701, 0.1393, 0.9064], ["O", 0.6008, 0.8756, 0.2516], ["O", 0.2524, 0.8246, 0.2532], ["O", 0.3015, 0.6138, 0.4046], ["O", 0.398, 0.8934, 0.4665], ["Hf", 0.3528, 0.4729, 0.4331], ["O", 0.1403, 0.0627, 0.7266], ["H", 0.9727, 0.8526, 0.2171], ["H", 0.7792, 0.5251, 0.2325], ["H", 0.901, 0.3563, 0.2627], ["H", 0.6494, 0.9371, 0.2217], ["H", 0.702, 0.6547, 0.9247], ["H", 0.3926, 0.1154, 0.8847], ["H", 0.6451, 0.7297, 0.8874], ["H", 0.9655, 0.6184, 0.9083]]}, "definitions": "The barrier for holes is the channel's valence edge less the insulator's, and that for electrons is the insulator's conduction edge less the channel's. By our own rule, the glass's valence edge passes over one filled level for every 20 anions, which in oxides usually puts it 0.2 to 0.7 eV under the highest, and with nitrogen can put it further. Its conduction edge passes over up to as many empty levels that are spread over fewer than ten atoms.", "run_times": ["r²SCAN and HSE06 on the channel in our DFT code, 2 runs (3 to 12 atoms): 22 to 28 s each on 16 vCPUs (AMD EPYC, Intel Xeon).", "melt, quench and vibrations of the glass with PET-MAD, 6 runs (99 atoms): 2,014 to 2,420 s each on 4 vCPUs (AMD EPYC).", "r²SCAN relaxation of the glass in our DFT code, 6 runs (99 atoms): 110 to 450 s each on 16 vCPUs (AMD EPYC, Intel Xeon).", "levels of the glass in our DFT code, once with HSE06 and twice with dielectric-dependent PBE0, 6 runs (99 atoms): 310 to 580 s each on 16 vCPUs (AMD EPYC, Intel Xeon).", "melt and quench of the film with PET-MAD, 16 runs (121 atoms): 1,759 to 2,041 s each on 4 vCPUs (AMD EPYC).", "relaxation of the sheet on the film with PET-MAD and D3, 16 runs (157 atoms): 430 to 992 s each on 4 vCPUs (AMD EPYC).", "r²SCAN+rVV10 relaxation of the stack in our DFT code, 16 runs (157 atoms): 80 to 158 s each on 16 vCPUs (AMD EPYC, Intel Xeon)."]}